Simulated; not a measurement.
{"formula": "La3Co4Al4", "space_group": "I-43m", "property": "orbital make-up of the electronic states", "method": {"name": "r²SCAN, with Löwdin's projections of the states", "program": "our DFT code", "known_error": "In our tests on 61 crystals, our DFT code and VASP agreed within 0.05 eV on a centre and 1 point on a share nine times in ten, but another choice of orbitals often changes a share by 10 to 60% of itself, and typically moves a centre by 0.1 eV, or by 0.3 for an early metal's d and 0.7 for a metal's p."}, "notes": ["Our DFT code projects the states on free atoms' orbitals, made orthogonal by Löwdin's method, and our own script averages over energy, so counts and shares are approximate.", "A shell's centre is the mean energy of the middle 80% of its filled states, over all its element's atoms, and its marks are the means around their 10% and 90% points. Its count includes its share of the bonds, so a formally empty shell has one too.", "Energies are from the Fermi level, and states are counted down to −12 eV, or −17 for La 5d and Al 3p. A shell may have gaps between its marks, so its centre is a mean and needn't be a level. Weight in a distant band can pull a mark far out, and the centre too.", "Densities of states are of both spins, and are converged to about 5%, except beside narrow peaks and in dips. Those at the Fermi level are averaged over about 0.1 eV, so beside a steep edge they take in its tail.", "The rest of the states lies in shells that aren't named, such as most elements' outer s, or in no orbital, as between the atoms. Most metals' empty p shells aren't projected on, so their neighbours' counts and shares take in part of that weight.", "The d shell of La is wide enough to take in part of the neighbours' states, so its weight in the filled states and at the Fermi level can be too high.", "The f shell of La is empty in the free atom, so its count is mixed in from other states, and its weight in the filled states and at the Fermi level depends much on the projection.", "The remaining notes are on the crystal's structure and ground state.", "r²SCAN puts the magnetic metals Cr, Fe and Co too low in energy beside many of their compounds, so one that has been made can seem unstable, most of all where that element is among its competing phases.", "r²SCAN can give a metal moments that are too large, or that the real one lacks, and can choose the wrong order."], "caution": "The crystal's structure or ground state is in some doubt; see the notes after the results.", "values": {"filled_shells": {"La 5d": {"electrons_per_atom": 2.4, "centre_eV": -2.12, "lower_mark_eV": -5.4, "upper_mark_eV": -0.3}, "La 4f": {"electrons_per_atom": 0.2, "centre_eV": -1.2, "lower_mark_eV": -3.4, "upper_mark_eV": -0.2}, "Co 3d": {"electrons_per_atom": 7.9, "centre_eV": -1.8, "lower_mark_eV": -3.3, "upper_mark_eV": -0.6}, "Al 3p": {"electrons_per_atom": 2.2, "centre_eV": -2.14, "lower_mark_eV": -5.8, "upper_mark_eV": -0.4}}, "states_at_the_fermi_level_per_eV_per_atom": 0.7, "mean_states_per_eV_per_atom_in_ranges_from_the_fermi_level": {"−1.5 to 0 eV": 1.28, "−0.3 to 0 eV": 0.82, "0 to 0.3 eV": 0.62, "0 to 1.5 eV": 0.57}, "shares_at_the_fermi_level_percent": {"Co 3d": 41, "La 5d": 25, "Al 3p": 22, "La 4f": 4, "the rest": 9}, "states_at_the_fermi_level_per_eV_per_atom_of_its_element": {"La 5d": 0.63, "La 4f": 0.094, "Co 3d": 0.79, "Al 3p": 0.43}}, "structure": {"cell": {"a": 7.52}, "sites": [["La", "6b", 0, 0.5, 0.5], ["Co", "8c", 0.118, 0.118, 0.118], ["Al", "8c", 0.3024, 0.3024, 0.3024]], "relaxed_in": "r²SCAN", "starting_structure": "a calculated one from the Alexandria database"}, "ground_state": {"method": "r²SCAN", "program": "our DFT code", "energy_above_hull_meV_per_atom": 106, "magnetic_order": "antiferromagnetic"}, "notes_on_the_results": {"notes": ["Within 1.5 eV of the Fermi level the density of states, per eV and atom and averaged over about 0.1 eV, is highest (1.68) at −1.05 eV. It stays above half of that from −2.73 to −0.18 eV, which reaches beyond those 1.5 eV. Within 1.5 eV of the Fermi level it is lowest (0.26) at +0.50 eV.", "The remaining notes are on the crystal's structure and ground state.", "In its magnetic order, a distortion strains the crystal by up to 1.2% and shifts atoms by up to 0.05 Å, which is averaged out in the structure that is given."]}, "run_times": {"this_property": ["Our DFT code, r²SCAN single point with density of states (22 atoms, 144 k-points, 726-point k-mesh for the density of states, spin-polarised): 3.2 min on 16 vCPUs (AMD EPYC)."]}}